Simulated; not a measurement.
{"material": "amorphous Al₅₇Sr₄₃ oxide", "nominal_atomic_percent": {"Al": 24.95, "O": 56.24, "Sr": 18.82}, "how_its_cells_were_made": "The learned potential PET-MAD-S 1.6 cooled 6 melts of about 99 atoms (starting temperature 3500 to 3900 K) at 77 to 87 K/ps, with its pressure corrected to DFT's, to 45% of their starting temperature, and then to 300 K in a few ps. VASP, in r²SCAN+rVV10 without spin, then relaxed each glass's atoms and volume at 0 K. Springs kept the hot anions from pairing. So fast a quench leaves more disorder than a real glass has, and the composition may really crystallise or unmix.", "cell": "Number 2 of 6. One cell's values scatter about the glass's.", "atoms_in_the_cell": {"Al": 24, "O": 54, "Sr": 18}, "structure": {"method": "A learned potential's quench, last relaxed in r²SCAN+rVV10 by our DFT code.", "cubic_cell_side_angstrom": 11.184, "positions_angstrom": {"Al": [[10.51, 5.93, 3.16], [7.74, 7.36, 2.67], [10.47, 0.24, 8.05], [1.94, 5.12, 2.1], [1.0, 8.08, 1.71], [6.2, 2.53, 4.78], [0.38, 9.07, 9.64], [5.45, 5.43, 1.52], [3.15, 5.95, 10.93], [2.74, 2.88, 0.71], [3.84, 4.19, 5.91], [9.13, 8.75, 7.82], [3.91, 3.28, 2.85], [8.04, 1.28, 2.61], [7.52, 10.96, 8.37], [8.79, 5.68, 8.67], [5.46, 9.66, 9.09], [0.31, 1.78, 10.28], [0.03, 6.85, 7.44], [5.13, 1.9, 7.88], [1.18, 5.37, 5.2], [3.28, 10.26, 3.15], [2.91, 10.72, 8.42], [7.84, 4.24, 2.92]], "O": [[8.47, 5.33, 10.34], [4.27, 3.47, 7.43], [2.04, 3.96, 5.9], [11.11, 0.6, 0.3], [1.38, 10.43, 9.19], [10.14, 8.01, 6.56], [0.26, 1.66, 8.5], [6.67, 4.23, 1.64], [5.96, 2.51, 9.34], [4.33, 2.55, 1.31], [5.78, 11.15, 8.03], [10.07, 9.81, 8.94], [4.13, 10.82, 1.74], [8.0, 8.46, 1.37], [4.39, 5.82, 6.0], [1.92, 9.26, 2.61], [1.35, 6.73, 6.3], [3.98, 10.3, 9.79], [5.38, 7.98, 8.8], [10.91, 11.07, 6.37], [2.99, 9.68, 7.0], [3.41, 1.12, 7.75], [7.7, 8.19, 4.2], [2.61, 0.1, 4.42], [2.29, 4.5, 0.31], [9.36, 0.22, 2.99], [8.77, 2.87, 2.42], [0.36, 8.81, 0.2], [10.9, 7.59, 2.8], [7.33, 3.88, 4.58], [0.7, 7.58, 8.87], [2.12, 1.9, 10.63], [10.63, 5.26, 4.81], [7.06, 10.04, 9.87], [6.08, 6.84, 2.35], [3.99, 5.0, 2.42], [1.94, 5.87, 3.72], [8.03, 9.87, 7.09], [2.15, 3.14, 2.46], [6.7, 1.15, 3.8], [4.5, 3.12, 4.51], [0.12, 4.92, 1.97], [6.22, 1.93, 6.41], [7.7, 4.9, 7.57], [4.91, 5.93, 11.12], [2.13, 6.8, 1.04], [8.81, 0.97, 8.39], [4.48, 9.31, 4.02], [10.64, 3.19, 10.8], [7.43, 0.77, 1.06], [2.97, 5.68, 9.24], [8.69, 5.83, 2.97], [10.44, 5.39, 8.06], [8.5, 7.4, 8.64]], "Sr": [[2.14, 10.66, 0.35], [3.33, 7.38, 7.66], [1.23, 9.2, 5.34], [10.98, 5.54, 10.79], [4.17, 6.97, 3.94], [9.13, 9.98, 4.88], [8.29, 6.27, 5.6], [11.0, 2.29, 2.09], [5.34, 0.89, 11.11], [4.79, 10.84, 5.79], [6.27, 9.93, 2.51], [2.1, 3.56, 8.57], [8.07, 3.04, 10.97], [5.53, 5.03, 8.71], [7.03, 7.46, 10.61], [1.6, 1.46, 6.0], [8.5, 2.85, 6.88], [9.26, 10.31, 0.52]]}}, "density": {"method": "The volume that VASP's r²SCAN+rVV10 gave after the learned potential's quench.", "known_error": "It was 4% from the measured density (root mean square) in 45 oxide glasses and dense films.", "g_per_cm3": 3.67}, "thermal_conductivity": {"method": "Calculated by the harmonic theory of Allen and Feldman, in r²SCAN+rVV10 without spin, by our plane-wave PAW DFT code. That relaxed the cell's atoms again at its volume, to 0.003 eV/Å, and found its force constants by perturbation theory, at 500 eV and Γ. They were interpolated to 4×4×4 wavevectors, with the long-ranged forces of the Born charges. A mode's diffusivity sums its couplings to the others by the heat flux, and we gave that sum's delta function a Gaussian's standard deviation of 1.2 meV, which is four spacings of the lower half of the modes. The modes have Bose–Einstein statistics, and the structure is frozen at every temperature. Anharmonicity, the long free paths of sound waves, any electrons' heat and a film's interfaces are left out.", "known_error": "It usually reads low, and it failed its check on films. For about 55 bulk oxide glasses at room temperature, it gave a median 0.8 of the measured value, and 0.65 to 1.1 for eight in ten. About a quarter of those were measured as diffusivities, which we multiplied by our own heat capacities. For 19 oxide and nitride films the median was 0.8 too, but that range was 0.5 to 1.6, and it predicted the changes between one laboratory's films no better than assuming none. In–Zn and In–Ga–Zn oxides read 0.45 to 0.75, and no oxide of Hf or Zr could be checked. Other temperatures are nearly unchecked, and the cold values can be much lower still, as Si₃N₄'s was at 100 K.", "at_300_k_w_per_m_k": 0.725, "along_x_y_and_z_at_300_k_w_per_m_k": [0.82, 0.694, 0.663], "by_temperature_w_per_m_k": {"100 K": 0.393, "150 K": 0.527, "200 K": 0.617, "250 K": 0.68, "300 K": 0.725, "400 K": 0.783, "500 K": 0.816, "600 K": 0.836}}, "dielectric_response": {"method": "Perturbation theory in r²SCAN+rVV10 by our DFT code, on a shifted 2×2×2 mesh, with the ions' part from the harmonic modes at Γ. One soft mode can dominate that part in a cell.", "known_error": "These weren't themselves checked against measurements. In 356 oxide cells both constants were a median 2% above those of a method in VASP, whose static constant erred by about 25% against measured oxides. That one was 1.6 to 1.8 times too high for five of nine films with much La or Zr, and only 0.4 to 0.6 of the four highest measured constants, those of Nb₂O₅, SrTa₂O₆, LaLuO₃ and a bismuth borate.", "electronic_dielectric_constant": 2.87, "static_dielectric_constant": 9.81, "mean_born_charges_e": {"Al": 2.48, "O": -1.9, "Sr": 2.4}}, "run_times": ["r²SCAN+rVV10 relaxation, perturbation theory with a field and Allen–Feldman sums in our DFT code (96 atoms): 427 s on 16 vCPUs (AMD EPYC)."]}